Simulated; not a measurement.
{"formula": "NaPuF5", "space_group": "P-1", "property": "band gap", "method": {"name": "HSE06, without phonons or spin–orbit coupling", "program": "dft", "known_error": "We have no test on such magnets, and in our tests on four magnetic dioxides of actinides HSE06 missed the measured gap by 0.3 eV on average."}, "notes": ["The least direct gap is taken within one spin.", "HSE06 with spin–orbit coupling isn't set up here for magnets.", "Spin–orbit coupling, which is left out, splits a partly filled f shell, and may change this gap markedly.", "Coordinates of k are in the reciprocal axes of the conventional cell.", "The remaining notes are on the crystal's structure and ground state.", "A partly filled 5f shell has several states in r²SCAN, and a calculation can end in one that is up to 0.1 eV per atom above the lowest, with another gap and another ranking of the magnetic orders.", "r²SCAN puts the filled 5f levels of plutonium too high and the empty ones too low, so the real gap may be much wider than r²SCAN's, as it was by 1.5 to 2 eV in our tests of three dioxides.", "r²SCAN can choose the wrong magnetic order, or give one to a crystal that really has none."], "caution": "The crystal's structure or ground state is in some doubt; see the notes after the results.", "structure": {"cell": {"a": 3.973, "b": 5.448, "c": 10.211, "alpha": 117.39, "beta": 93.57, "gamma": 91.23}, "sites": [["Na", "2i", 0.5603, 0.1942, 0.7209], ["Pu", "1a", 0, 0, 0], ["Pu", "1g", 0, 0.5, 0.5], ["F", "2i", -0.0047, 0.8495, 0.7385], ["F", "2i", 0.0493, 0.2758, 0.6256], ["F", "2i", 0.487, 0.9064, 0.0879], ["F", "2i", 0.1301, 0.4275, 0.1075], ["F", "2i", 0.4937, 0.7473, 0.5413]], "relaxed_in": "r²SCAN", "starting_structure": "a calculated one from the Alexandria database"}, "values": {"band_gap_eV": 3.35, "gap_type": "indirect", "valence_top_at": "Γ", "conduction_bottom_at": "zone-boundary point k = (0.5, 0, 0)", "least_direct_gap_eV": 3.51, "least_direct_gap_at": "Γ", "band_gap_with_spin_orbit_eV": null}, "ground_state": {"method": "r²SCAN", "program": "dft", "energy_above_hull_meV_per_atom": 58, "band_gap_eV": 1.18, "magnetic_order": "ferromagnetic", "kind_of_order_is_decided_in_this_method": false}, "notes_on_the_results": {"notes": ["Both edges belong to the majority spin.", "The remaining notes are on the crystal's structure and ground state.", "The crystal's relaxation moved far from the starting structure.", "The ground state's moments on plutonium are the spins alone, without the orbital moments that spin–orbit coupling brings. The real moments on plutonium, and their order, may be quite different, or they may vanish.", "The magnetic order is undecided, since the states that were compared may fill their orbitals differently."]}, "run_times": {"this_property": ["HSE06 single point with band energies, 2 runs (14 atoms, 36 k-points, bands at 4 k-points, spin-polarised): 3.9 to 10 min each on 16 vCPUs (Intel Xeon).", "PBEsol+U single point, 2 runs (14 atoms, 18 k-points, spin-polarised): 21 to 37 s each on 4 vCPUs (Intel Xeon).", "PBEsol+U search for the lowest filling of the orbitals (14 atoms, 18 k-points, spin-polarised, light settings): 3.2 min on 4 vCPUs (Intel Xeon).", "Together these used 4.0 vCPU-hours."]}}